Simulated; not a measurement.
{"formula": "KAgCu2Te2", "space_group": "C2/m", "property": "electric field gradients and quadrupole couplings", "method": {"name": "r²SCAN+rVV10", "program": "dft", "known_error": "In our tests on 74 crystals, 83 quadrupole couplings of various elements lay typically 10% from the measured ones, and within 25% four times in five, though small ones can be far off."}, "notes": ["The gradients are for atoms at rest. Vzz is the tensor's principal value of largest size. A coupling is the size of eQVzz/h, for the isotope's tabulated quadrupole moment Q (Stone, IAEA, INDC(NDS)-0833, 2021). A site's number counts its element's sites in the structure's order.", "Spin–orbit coupling is left out, which can move the gradients at and beside Te. In our tests it moved some heavy elements' by next to nothing, and Bi's in Bi₂Se₃ by over half.", "The remaining notes are on the crystal's structure and ground state.", "r²SCAN+rVV10 puts Cu's and Ag's filled d levels too high, so such a compound's gap is typically 0.6 to 1.1 eV too narrow, and can close."], "values": {"sites": {"K": {"Vzz_1e21_V_per_m2": -0.61, "asymmetry": 0.24, "isotope": "39K", "quadrupole_coupling_size_MHz": 0.887, "highest_NQR_line_MHz": 0.447}, "Ag": {"Vzz_1e21_V_per_m2": -6.45, "asymmetry": 0.5}, "Cu1": {"Vzz_1e21_V_per_m2": 4.83, "asymmetry": 0.33, "Vzz_axis": "at 78° to its shortest bond (to Cu)", "isotope": "63Cu", "quadrupole_coupling_size_MHz": 25.7, "highest_NQR_line_MHz": 13.1}, "Cu2": {"Vzz_1e21_V_per_m2": 1.47, "asymmetry": 0.71, "Vzz_axis": "at 42° to its shortest bond (to Cu)", "isotope": "63Cu", "quadrupole_coupling_size_MHz": 7.84, "highest_NQR_line_MHz": 4.23}, "Te1": {"Vzz_1e21_V_per_m2": -9.73, "asymmetry": 0.38}, "Te2": {"Vzz_1e21_V_per_m2": 16.8, "asymmetry": 0.47}}}, "structure": {"cell": {"a": 16.891, "b": 4.272, "c": 8.735, "beta": 113.29}, "sites": [["K", "4i", 0.1379, 0, 0.0656], ["Ag", "4i", 0.3099, 0, 0.5579], ["Cu", "4i", 0.0531, 0, 0.4171], ["Cu", "4i", 0.4202, 0, 0.4066], ["Te", "4i", 0.1893, 0, 0.7008], ["Te", "4i", 0.4878, 0, 0.7703]], "relaxed_in": "r²SCAN+rVV10", "starting_structure": "a calculated one, made by putting other elements into a structure from the Materials Project or the Crystallography Open Database and relaxing it with the learned potential PET-OMat"}, "ground_state": {"method": "r²SCAN+rVV10", "program": "dft", "energy_above_hull_meV_per_atom": 15, "magnetic_order": "none"}, "notes_on_the_results": {"notes": ["By Löwdin's projections, Cu1's d orbitals hold 9.85 electrons, and dxy + dx²−y² − (dxz + dyz)/2 − dz² is −0.03, with z along the axis of Vzz; Cu2's d orbitals hold 9.84 electrons, and dxy + dx²−y² − (dxz + dyz)/2 − dz² is 0.00, with z along the axis of Vzz. These counts move charge from anions to cations, so they compare only between sites with like neighbours, and to about 0.03 electron. A positive imbalance makes Vzz more positive, but uneven p orbitals, which aren't counted, often outweigh it."]}, "run_times": {"this_property": ["r²SCAN+rVV10 single point with electric field gradients (12 atoms, 144 k-points): 20 s on 16 vCPUs (Intel Xeon).", "r²SCAN+rVV10 single point (12 atoms, 144 k-points): 19 s on 16 vCPUs (Intel Xeon).", "Together these used 10 vCPU-minutes."]}}